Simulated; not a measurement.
{"formula": "CeHf3O8", "space_group": "P-1", "property": "doping limits", "method": {"name": "r²SCAN supercells of the charged native defects, at one k-point, corrected for their size, and set against HSE06's band edges", "program": "VASP 6.6.1, with our DFT code for the band edges and the permittivity, and pydefect 0.10.1 for the correction", "known_error": "Where two crystals' limits differed by 0.75 eV or more, the one with the lower value had reached the higher measured carrier density in 26 of 26 p-type pairs, mostly against three oxides, and 36 of 47 n-type ones, and in wide gaps the limits can be too hopeful by 0.7 eV or more."}, "notes": ["The limits are from vacancies of Ce, Hf and O; interstitial Ce, Hf and O; the antisites O on Ce, O on Hf, Ce on O and Hf on O. Of the sites of O, only three were calculated. Net charges are in brackets, with any spin. With its electrons paired, each is taken at its usual charges, or, if it has none, at growing charges of both signs, up to one that is too great for it, and beyond 4 only as far as its ions' full charges lead. Unpaired electrons are tried where one of those states has a level for them. A listed state needn't be the defect's stable one anywhere in the gap, and at a high charge may include carriers that the host traps beside it. The supercell has 96 atoms, and its images lie 10.9 Å apart. There, at one mean-value k-point, away from Γ, VASP relaxed 99 defect structures with PBEsol, and then, with r²SCAN, each defect's best at each charge that it held. A relaxation stops, often at its first step in the second functional, once it is predicted to gain under 4 meV more in the first or 8 meV in the second, and that gain is counted. One that runs out of steps may have up to 50 meV left. The size correction (after Kumagai and Oba) uses a static permittivity of 20 to 31 by axis.", "A limit is the Fermi level at which the first of these native defects costs nothing, and says nothing of whether a dopant dissolves or is shallow.", "The remaining notes are on the crystal's structure and ground state.", "The gap in r²SCAN is typically 20 to 30% too narrow, by our tests."], "values": {"host_band_gap_eV": 3.92, "p_type_limit_above_valence_band_eV": 1.38, "n_type_limit_below_conduction_band_eV": null, "growth_for_these_limits": "the best for each doping", "are_only_lower_bounds": true}, "structure": {"cell": {"a": 5.239, "b": 5.429, "c": 10.404, "alpha": 89.47, "beta": 88.98, "gamma": 82.34}, "sites": [["Ce", "2i", 0.2369, 0.2131, 0.2633], ["Hf", "2i", 0.2225, 0.7101, 0.4822], ["Hf", "2i", 0.2289, 0.2222, 0.7698], ["Hf", "2i", 0.2333, 0.7095, 0.9865], ["O", "2i", 0.0119, 0.4838, 0.1216], ["O", "2i", 0.0455, 0.9601, 0.1212], ["O", "2i", 0.0505, 0.465, 0.6238], ["O", "2i", 0.065, 0.9808, 0.6203], ["O", "2i", 0.4281, 0.9067, 0.8629], ["O", "2i", 0.4434, 0.8539, 0.3464], ["O", "2i", 0.4483, 0.3687, 0.4094], ["O", "2i", 0.4683, 0.3985, 0.8906]], "relaxed_in": "r²SCAN", "starting_structure": "an ordered model of a disordered alloy, made by putting other elements into a structure from the Materials Project or the Crystallography Open Database and relaxing it with the learned potential PET-OMat"}, "ground_state": {"method": "r²SCAN", "program": "our DFT code", "energy_above_hull_meV_per_atom": 62, "magnetic_order": "none"}, "notes_on_the_results": {"notes": ["Aligned by the mean electrostatic potential, HSE06's valence-band top lies 0.66 eV below r²SCAN's, and its conduction-band bottom 0.93 eV above r²SCAN's, whose gap is 2.34 eV with the supercell's settings. These values leave out spin–orbit coupling, which narrows the ground state's gap by 0.09 eV. HSE06 can make a gap this wide too narrow, and both limits too hopeful. In our tests the limits were up to 0.7 eV too hopeful in main-group oxides and nitrides, and the gaps fell shortest in salts, while those of titanates and a tantalate were about right. The chemical potentials are bounded by the crystal's competing phases, calculated in our DFT code with r²SCAN at 0 K, and by O₂ at 1000 K and 1 bar, with free energies from CODATA and the NIST-JANAF tables. Any lower form of its own formula is ignored. These energies put the crystal 62 meV per atom above its competing phases of other formulas, so it is taken as level with them, which narrows the chemical potentials' range or fixes them. No growth is in equilibrium with so unstable a crystal. Its own atoms' chemical potentials are on average 0.06 eV higher than those that are used, and one element's may be many times that, which could shift a limit either way.", "p-type limit: 1.38 eV, counted from the valence-band top into the gap. With the Fermi level there, the O vacancy (2+) costs nothing. This is with chemical potentials, counted from the elements at 0 K, of −8.95 eV for Ce, −9.21 eV for Hf and −1.10 eV for O, in equilibrium with O₂ gas at 1000 K and 1 bar, solid CeO₂ from the Materials Project and solid HfO₂ from the Materials Project.", "In that growth, with the Fermi level at the valence-band top, the formation energies, in the order in which the donors would pin it, are −2.75 eV for the O vacancy (2+), −6.38 eV for Hf on O (6+), −3.69 eV for interstitial Hf (4+), −4.25 eV for Hf on O (5+, spin 1/2), −4.18 eV for Ce on O (6+), −2.06 eV for Ce on O (5+, spin 1/2), −1.56 eV for interstitial Ce (4+) and 0.82 eV for interstitial Ce (3+, spin 1/2). Around the O vacancy (2+), one O atom nearby moves 1.0 Å, to lie between two empty sites, and then has 2 Hf at 2.07 Å and 1 Ce at 2.62 Å.", "n-type limit: not settled, since the whole cell rearranged around one form of O on Hf (6−), which might pin first. The structures that did settle put it at −0.32 eV or more, counted from the conduction-band bottom into the gap. Only with the Fermi level at that value would the Hf vacancy (4−) cost nothing. This is with chemical potentials, counted from the elements at 0 K, of −4.89 eV for Ce, −5.14 eV for Hf and −3.13 eV for O, in equilibrium with solid CeO₂ from the Materials Project, solid HfO₂ from the Materials Project and solid Ce₂Hf₂O₇ (structure by analogy). The limit depends on how stable solid Ce₂Hf₂O₇ really is, for which only a predicted structure was used.", "In that growth, with the Fermi level at the conduction-band bottom, the formation energies, in the order in which the acceptors would pin it, are 1.28 eV for the Hf vacancy (4−), 0.72 eV for interstitial O (2−), 1.51 eV for the Ce vacancy (4−), 4.47 eV for O on Hf (6−), 5.38 eV for O on Hf (5−, spin 1/2), 3.61 eV for the Ce vacancy (3−, spin 1/2), 3.75 eV for the Hf vacancy (3−, spin 1/2), 5.10 eV for O on Hf (4−), 5.58 eV for O on Ce (4−), 7.04 eV for O on Ce (3−, spin 1/2), 7.10 eV for O on Hf (3−, spin 1/2), 2.96 eV for interstitial O (−, spin 1/2), 8.62 eV for O on Ce (2−), 8.70 eV for O on Hf (2−), 10.59 eV for O on Ce (−, spin 1/2) and 10.74 eV for O on Hf (−, spin 1/2). Where a defect costs more at a greater charge, by these energies it never takes that charge with the Fermi level in the gap. Around the Hf vacancy (4−), its 7 nearest O (at first 2.01 to 2.43 Å away) move by 0.1 to 0.5 Å outwards.", "O on Ce (2+), O on Ce (+), O on Hf (2+) and O on Hf (+) are left out, since each doesn't hold that charge here, and takes electrons from the valence band or from distant atoms. The O vacancy (+), interstitial Hf (3+), Ce on O (2+), Ce on O (4+), Hf on O (4+) and Ce on O (2−) are left out, since each doesn't hold that charge here, and gives electrons to the conduction band or to distant atoms. Hf on O (2+), O on Ce (6−), Ce on O (−), Hf on O (2−) and Hf on O (4−) are left out, since each gave no energy, so a limit may in truth lie deeper in the gap. Whether a defect holds a charge was tested only in PBEsol or r²SCAN, so a state that is left out might be held with the Fermi level between r²SCAN's band edge and HSE06's. Ce on Hf wasn't calculated, being neutral at the ions' usual charges. But such an added ion may take another charge, so a limit may be too hopeful. One of the runs for each of Ce on O (2+), Ce on O (4+), Hf on O (4+), O on Hf (4−), O on Hf (6−) and Ce on O (2−) gave no usable energy, so a cheaper form may have been missed."]}, "run_times": {"this_property": ["Our DFT code, r²SCAN single point (24 atoms, 40 k-points): 22 s on 4 vCPUs (AMD EPYC 9R45).", "Our DFT code, HSE06 single point with band energies (24 atoms, 50 k-points, bands at 3 k-points): 9.1 min on 16 vCPUs (AMD EPYC).", "Our DFT code, r²SCAN single point with band energies (24 atoms, 64 k-points, bands at 4 k-points): 18 s on 16 vCPUs (AMD EPYC).", "Our DFT code, r²SCAN DFPT Γ-point phonons, permittivity and Born charges with their ground state (24 atoms, 50 k-points, 72-point k-mesh for the field's response in a reduced basis): 28 min on 16 vCPUs (AMD EPYC).", "pydefect, finite-size charge corrections, 90 runs: 2 to 4 s each on 4 vCPUs, summing to 3.7 min.", "Its runs, timed or not, include those on the perfect crystal, and any on an element, but not those behind its hull of competing phases."]}}